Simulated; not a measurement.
{"formula": "Rb7Au4Br", "space_group": "Cm", "property": "relaxed structure and formation energy", "method": {"name": "r²SCAN", "program": "our DFT code", "known_error": "On alloys and other crystals with few anions or none in our tests, it missed measured formation enthalpies by 0.05 eV per atom and volumes by 1.5% on average. Its competing phases and elements may have used any of our builds. Put on one zero, their energies agreed within 0.13 meV per atom in nine of ten, but about one magnetic run in fifty ended in another state."}, "notes": ["The values with spin–orbit coupling rest on a further run, with no atom moved. All the others leave it out. In our tests on six compounds, our DFT code and VASP differed by 0.01 eV per atom on average in the coupling's effect on the formation energy.", "The hull is built from a list of measured and predicted phases of these elements, in the same method. Most of those were relaxed by a learned potential and then loosely by DFT, which in a few left the potential's cell as it was.", "In our tests the cohesive energies of 22 transition metals missed by 0.4 eV per atom on average, and a compound carries its elements' errors in proportion.", "The states at the Fermi level are averaged over about 0.1 eV.", "A label such as Rb1 counts that element's sites, in the structure's order.", "The formation energy is relative to bcc Rb, fcc Au and solid Br₂.", "Our list of phases has no other structure of this formula, so none was compared."], "structure": {"cell": {"a": 16.513, "b": 4.7, "c": 14.515, "beta": 105.9}, "sites": [["Rb", "2a", 0, 0, 0], ["Rb", "2a", 0.0599, 0, 0.2981], ["Rb", "2a", 0.2608, 0, 0.8882], ["Rb", "2a", 0.3753, 0, 0.3994], ["Rb", "2a", 0.4757, 0, 0.7031], ["Rb", "2a", 0.6833, 0, 0.5785], ["Rb", "2a", 0.761, 0, 0.1459], ["Au", "2a", 0.0213, 0, 0.5341], ["Au", "2a", 0.4149, 0, 0.1368], ["Au", "2a", 0.6212, 0, 0.9226], ["Au", "2a", 0.7179, 0, 0.3617], ["Br", "2a", 0.8537, 0, 0.7767]], "relaxed_in": "r²SCAN", "before_relaxation": {"source": "a calculated one from the Alexandria database", "space_group": "Cm", "cell": {"a": 16.81, "b": 4.743, "c": 14.777, "beta": 106.15}, "sites": [["Rb", "2a", 0, 0, 0], ["Rb", "2a", 0.0635, 0, 0.2994], ["Rb", "2a", 0.2603, 0, 0.8869], ["Rb", "2a", 0.3795, 0, 0.4014], ["Rb", "2a", 0.4764, 0, 0.706], ["Rb", "2a", 0.6857, 0, 0.5795], ["Rb", "2a", 0.7618, 0, 0.147], ["Au", "2a", 0.0246, 0, 0.5386], ["Au", "2a", 0.416, 0, 0.1367], ["Au", "2a", 0.6222, 0, 0.9241], ["Au", "2a", 0.7222, 0, 0.3648], ["Br", "2a", 0.8534, 0, 0.7772]]}}, "values": {"formation_energy_eV_per_atom": -0.492, "energy_above_hull_meV_per_atom": 65, "cohesive_energy_eV_per_atom": 2.18, "band_gap_eV": 0.0, "states_at_fermi_level_per_eV_per_atom": 0.57, "unenhanced_sommerfeld_coefficient_mJ_per_K2_per_mol_of_atoms": 1.34, "density_g_per_cm3": 4.49, "volume_Å3_per_atom": 45.15, "magnetic_order": "none", "formation_energy_with_spin_orbit_eV_per_atom": -0.456, "band_gap_with_spin_orbit_eV": 0.0, "states_at_fermi_level_with_spin_orbit_per_eV_per_atom": 0.59, "dimensions_of_bonding": 3, "is_polar": true, "nearest_neighbours_Å": {"Rb–Au": 3.35, "Rb–Br": 3.43}, "neighbours": {"Rb1": "4 Au (2 at 3.47 and 2 at 3.60 Å), 1 Br at 3.47 Å and 1 Rb at 4.17 Å", "Rb2": "5 Au (2 at 3.44, 1 at 3.65 and 2 at 3.70 Å) and 3 Rb (1 at 4.17 and 2 at 4.41 Å)", "Rb3": "3 Au (2 at 3.42 and 1 at 3.80 Å) and 2 Br at 3.44 Å", "Rb4": "5 Au (2 at 3.44, 2 at 3.55 and 1 at 4.04 Å) and 5 Rb (1 at 4.26, 2 at 4.34 and 2 at 4.41 Å)", "Rb5": "3 Au (1 at 3.42 and 2 at 3.62 Å), 2 Br at 3.45 Å and 2 Rb at 4.26 and 4.29 Å", "Rb6": "3 Au (1 at 3.35 and 2 at 3.49 Å), 1 Br at 3.43 Å and 1 Rb at 4.29 Å", "Rb7": "4 Au (1 at 3.40, 1 at 3.42 and 2 at 3.49 Å) and 4 Rb (2 at 4.34 and 2 at 4.42 Å)", "Au1": "7 Rb at 3.49 to 3.65 Å", "Au2": "8 Rb at 3.49 to 4.04 Å", "Au3 and Au4": "6 Rb at 3.35 to 3.47 Å [octahedron, angles 79 to 101°]", "Br": "6 Rb at 3.43 to 3.47 Å [BrRb₆ octahedron, angles 81 to 99°]"}, "lowest_mixture_of_other_formulas": [{"formula": "Rb5Au3", "space_group": "P4/ncc", "share_of_atoms": 0.533, "formation_energy_eV_per_atom": -0.255, "structure_is_from": "Alexandria"}, {"formula": "Rb5Au4", "space_group": "P2_1/c", "share_of_atoms": 0.3, "formation_energy_eV_per_atom": -0.299, "structure_is_by_analogy": true}, {"formula": "RbBr", "space_group": "Fm-3m", "share_of_atoms": 0.167, "formation_energy_eV_per_atom": -1.989, "structure_is_from": "the Materials Project"}], "energy_above_that_mixture_meV_per_atom": 65}, "notes_on_the_results": {"notes": ["DFT reaches this structure both by itself and after a learned potential has taken the relaxation's first steps. No distortion of lower symmetry was looked for, except any that an order of spins or orbitals brings, so the crystal may be unstable against one.", "No lower state came from starting with parallel spins. The first, coarse run had moments, which died in the relaxation."]}, "run_times": {"relaxation_and_ground_state": ["The learned potential PET-MAD, first guess at the structure, which DFT may not use (12 atoms): 10 s on 4 vCPUs (Intel Xeon).", "Our DFT code, r²SCAN single point, 3 runs (12 atoms): from 34 s (25 k-points, spin-polarised) to 51 s (80 k-points, light settings) on 4 vCPUs (Intel Xeon), summing to 2.0 min.", "Our DFT code, r²SCAN single point, 2 runs (12 atoms, 80 k-points, spin-polarised, light settings): 21 to 30 s each on 16 vCPUs (Intel Xeon).", "Our DFT code, r²SCAN relaxation, 3 runs (12 atoms): from 51 s (36 k-points, spin-polarised, 4 steps) to 89 s (80 k-points, spin-polarised, 7 steps) on 16 vCPUs (Intel Xeon), summing to 3.3 min.", "Our DFT code, r²SCAN single point with band energies (12 atoms, 108 k-points, bands at 139 k-points): 54 s on 16 vCPUs (Intel Xeon).", "Our DFT code, r²SCAN single point with density of states (12 atoms, 36 k-points, 288-point k-mesh for the density of states): 28 s on 16 vCPUs (Intel Xeon).", "Our DFT code, r²SCAN+SOC single point with density of states (12 atoms, 36 k-points, 288-point k-mesh for the density of states): 88 s on 16 vCPUs (Intel Xeon).", "Together these used 2.0 vCPU-hours."]}}